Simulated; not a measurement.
{"title": "Dissociative adsorption, on bare TiN(100): Si(OEt)₄ dissociates at its bond to OEt", "sort": "dissociative adsorption", "process": "Steps of this sort occur in chemical vapour and atomic layer deposition. These molecules and this surface are one of many combinations that were calculated for comparison, and need not be a working process.", "equation": "Si(OEt)₄ → Si(OEt)₃* + OEt*", "notation": "A star marks what is bound to the surface. OEt is ethoxo.", "surface": "bare TiN(100)", "molecules": ["Si(OEt)₄, tetraethoxysilane (TEOS)"], "series": [{"series": "on several surfaces: Si(OEt)₄ dissociates at its bond to OEt", "what_changes": "the surface", "here": "bare TiN(100)"}, {"series": "on bare TiN(100): SiL₄ dissociates at its bond to L", "what_changes": "the ligand L", "here": "OEt"}], "method": {"slab": "The slab was cut from the bulk crystal, with 4 atomic layers. The lowest 2 are held at the bulk's places. The cell has r²SCAN+rVV10's own lattice constants. For this record DFT relaxed all but the 52 held atoms of the slab's 104 (Ti₅₂N₅₂), in a periodic cell of 10.77 by 10.77 Å at 90° (1.16 nm²) that is 27.5 Å high.", "dft": "Plane-wave PAW DFT in our DFT code, with a cutoff of 540 eV (around which the plane waves fade out), a 3×3 mesh of k-points centred on Γ, Gaussian smearing of 0.2 eV and a dipole correction. Each gas is one molecule in a box, at the same cutoff. Structures were converged on r²SCAN+rVV10's own forces, to 0.03 eV/Å unless a doubt says otherwise, by our optimiser, in which a learned potential only chooses the next point. Each energy is then a single point with a search for lower electronic states, magnetic ones included. The values in rev-vdW-DF2 and RPBE are such single points on r²SCAN+rVV10's structures, and not those methods' own minima or saddles. RPBE has no dispersion term, so can put a state that dispersion binds, as it does a large adsorbed molecule, far too high.", "search": "Paths were searched with the potential PET-MAD (PET-MAD-S 1.6, learned from r²SCAN without spin), with D3(BJ) added. From 8 choices of reacting atoms it relaxed 224 poses with the bonds half made, tried to climb from 34 of them to saddles, and drove the bonds from 20 other starts, and found 18 paths, repeats included. The choices were of these sorts: with the molecule's Si brought to an N atom bonded to five Ti, and its O to a Ti atom bonded to five N; over one Ti atom; with the molecule's Si brought to a Ti atom bonded to five N, and its O to a Ti atom bonded to five N; with only the ligand brought to a Ti atom bonded to five N. A second learned potential made 192 further searches for saddles and relaxed 200 poses of the adsorbed gas. 4 of the lowest paths were then tried in DFT. The record gives one that runs downhill from the gas if there is one, and otherwise the lowest, preferring those without side reactions. Each saddle has a negative curvature in DFT, and was followed down on both sides. A lower path, or another reaction altogether, may exist. Any barrier between the gas and the path's start wasn't searched for in DFT.", "zero_point_terms": "They are harmonic, from the vibrations of 14 atoms at and around the reacting bonds, with all the others held. Each is for r²SCAN+rVV10's own states, and needn't suit a method whose value is between others. None is given for a value whose free molecule isn't wholly among those atoms. ", "warnings": "The optimiser's points go through the program's interface for dynamics, which can warn of a trajectory's energy whenever the search jumps to an unrelated structure. A real change of electronic state at a given structure shows against its single point, and is then listed as a doubt."}, "known_errors": ["This sort of step missed our check against measurements. Against 10 barriers from the gas to the dissociation of H₂, CH₄ and NH₃ on elemental metals, derived from experiments, r²SCAN+rVV10 was off by 0.34 eV on average (55% of their mean size), and too low in 9. Of 24 differences over 0.3 eV between those cases, r²SCAN+rVV10 had the right sign in 24, and was off by 0.26 eV (35%) on average. Most of the references are for a rigid face, where ours relaxes. That of H₂ on Ru is on the way in from the gas, where ours is a later saddle. No precursor was checked.", "In 97 random steps of this kind, searched with one potential, a second search with twice the tries found a path more than 0.1 eV lower, or one with no barrier, in 16, where barriers averaged 0.9 eV. Three slower ones hadn't ended, and neither search can find a mechanism that wasn't among its routes.", "On our structures, mostly of non-metals, VASP's single points repeated 133 of r²SCAN+rVV10's barriers to 0.008 eV on average (1% of their mean size), and 159 reaction energies to 0.012 eV (1%). A finer k-mesh moved such values by under 0.01 eV on average (under 1%), and by 0.17 eV at most.", "Reactions weren't tested so.", "Energies are electronic ones, extrapolated to no smearing, with no zero-point, thermal or entropy terms and no spin–orbit coupling. They hold for this slab and coverage, and the slab's size wasn't varied for this case."], "doubts": ["Some of these results are doubtful; see the notes after them."], "reacting_bonds": {"site_and_mechanism": "with only the ligand brought to a Ti atom bonded to five N (as the search began, since a pair that it drew together doesn't meet on the path)", "bonds_to_break": ["Si105–O108"], "pairs_that_the_search_drew_together": ["O108–Ti90"]}, "outcome": "One saddle was found on the path.", "values": [{"quantity": "barrier", "definition": "The energy of the saddle less that of the path's start.", "eV": {"r²SCAN+rVV10": 1.17, "rev-vdW-DF2": 1.08, "RPBE": 0.67}, "agreement": "The slab's 2 methods with dispersion span 0.09 eV, or 8% of r²SCAN+rVV10's value.", "zero_point_term_to_add_eV": {"r²SCAN+rVV10": -0.04}}, {"quantity": "saddle's energy from the gas", "definition": "The energy of the saddle less that of the reactants apart. It's negative where the saddle lies below the gas's level.", "eV": {"r²SCAN+rVV10": -1.55, "rev-vdW-DF2": -1.2, "RPBE": 1.19}, "agreement": "The slab's 2 methods with dispersion agree on the sign, and span 0.35 eV, or 23% of r²SCAN+rVV10's value. RPBE, without dispersion, has the opposite sign to r²SCAN+rVV10."}, {"quantity": "reverse barrier", "definition": "The energy of the saddle less that of the path's end.", "eV": {"r²SCAN+rVV10": 0.58, "rev-vdW-DF2": 0.55, "RPBE": 0.76}, "agreement": "The slab's 2 methods with dispersion span 0.03 eV, or 5% of r²SCAN+rVV10's value.", "zero_point_term_to_add_eV": {"r²SCAN+rVV10": 0.0}}, {"quantity": "largest rise", "definition": "Each method's own largest rise from one state to a later one, between the reactants and the products, among the states that it calculated. In r²SCAN+rVV10 it's from the path's start to the saddle.", "eV": {"r²SCAN+rVV10": 1.17, "rev-vdW-DF2": 1.08, "RPBE": 1.19}, "agreement": "The slab's 2 methods with dispersion span 0.09 eV, or 8% of r²SCAN+rVV10's value.", "zero_point_term_to_add_eV": {"r²SCAN+rVV10": -0.04}}, {"quantity": "adsorption energy", "definition": "The energy of the path's start less that of the reactants apart. It's negative where the gas binds, before it reacts. Only places near the reacting sites were searched.", "eV": {"r²SCAN+rVV10": -2.72, "rev-vdW-DF2": -2.29, "RPBE": 0.53}, "agreement": "The slab's 2 methods with dispersion agree on the sign, and span 0.43 eV, or 16% of r²SCAN+rVV10's value. RPBE, without dispersion, has the opposite sign to r²SCAN+rVV10."}, {"quantity": "reaction energy", "definition": "The energy of the path's end less that of the reactants apart. It's negative where the step releases energy. The product is the minimum in which this path ends, and may not be the lowest.", "eV": {"r²SCAN+rVV10": -2.13, "rev-vdW-DF2": -1.76, "RPBE": 0.43}, "agreement": "The slab's 2 methods with dispersion agree on the sign, and span 0.37 eV, or 17% of r²SCAN+rVV10's value. RPBE, without dispersion, has the opposite sign to r²SCAN+rVV10."}], "notes": ["A separate search over sites and conformers found no product of this equation alone that lies more than 0.05 eV below this path's.", "The first path began above the adsorbed complex, and had its top at -1.39 eV from the reactants apart in r²SCAN+rVV10. So the potential also drove the step's bonds from that complex, and DFT tried the lowest of those paths. This record gives the second path. The first's last energy is -2.04 eV.", "No rate is given, since the barrier or the vibrations that were calculated don't support one."], "states": {"about": "All of these are r²SCAN+rVV10's, unless a key names another method. An atom's number is its place in the cell, and a bonded neighbour is any atom within about 1.3 times the sum of the covalent radii, which at a saddle can be a mere contact. Energies count from the surface before the step, with any arriving gas far away. An imaginary wavenumber is from DFT's curvature along a direction that the optimiser's model gave, so its size is a lower limit. Stiff vibrations are the harmonic ones above 1300 cm⁻¹, of the atoms around the reacting bonds alone. Where a molecule has no bound empty level, its LUMO is a state of its box. A d band's centre is taken from 10 eV below the Fermi level to 5 eV above. The dipole is the whole cell's, and is positive where its positive end is on top.", "in_order": [{"state": "the surface before the step", "is": "a minimum", "bonded_neighbours_Å": {"Ti90": "N77 2.00, N99 2.12, N100 2.12, N98 2.12, N103 2.12"}, "bader_charges_e": {"Ti90": 1.84}, "work_function_eV": 2.79, "d_band_centres_from_the_fermi_level_eV": {"Ti90": 0.6}, "dipole_e_Å": -0.14}, {"state": "the arriving gas", "is": "a molecule of SiC₈H₂₀O₄", "lengths_Å": {"Si105–O108": 1.63}, "stiff_vibrations_per_cm": [1397, 1511, 3018, 3058], "bonded_neighbours_Å": {"Si105": "O132 1.63, O124 1.63, O108 1.63, O116 1.63", "O108": "C107 1.43, Si105 1.63"}, "bader_charges_e": {"Si105": 3.32, "O108": -1.42}, "homo_lumo_gap_eV": {"r²SCAN+rVV10": 6.56}}, {"state": "the path's start", "is": "a minimum", "energy_eV": -2.72, "lengths_Å": {"Si105–O108": 1.76, "O108–Ti90": 3.58}, "stiff_vibrations_per_cm": [1379, 1500, 2978, 3013], "bonded_neighbours_Å": {"Ti90": "N99 2.01, N77 2.06, N100 2.13, N98 2.14, N103 2.24, O116 2.23", "Si105": "N103 1.72, O116 1.75, O132 1.75, O108 1.76, O124 1.76", "O108": "C107 1.43, Si105 1.76, Ti91 2.24"}, "bader_charges_e": {"Ti90": 1.89, "Si105": 3.28, "O108": -1.38, "sum over the atoms from the gas": -0.03}, "work_function_eV": 2.11, "dipole_e_Å": 0.28, "other_bonds_since_the_reactants": "Ti81–O124, Ti82–O132, Ti90–O116, Ti91–O108 and N103–Si105 formed"}, {"state": "the saddle", "is": "a saddle", "energy_eV": -1.55, "lengths_Å": {"Si105–O108": 3.44, "O108–Ti90": 3.83}, "imaginary_wavenumber_per_cm": 54, "stiff_vibrations_per_cm": [1357, 1477, 2795, 2953], "bonded_neighbours_Å": {"Ti90": "N99 2.00, N77 2.05, N100 2.06, N98 2.13, N103 2.33, O116 2.30", "Si105": "O132 1.63, O116 1.65, O124 1.67, N103 1.69", "O108": "C107 1.40, Ti91 2.19, Ti88 2.35"}, "bader_charges_e": {"Ti90": 1.86, "Si105": 3.27, "O108": -1.21, "sum over the atoms from the gas": -0.01}, "work_function_eV": 2.23, "dipole_e_Å": 0.2, "other_bonds_since_the_reactants": "Ti81–O124, Ti88–O108, Ti90–O116, Ti91–O108 and N103–Si105 formed"}, {"state": "the path's end", "is": "a minimum", "energy_eV": -2.13, "lengths_Å": {"Si105–O108": 4.84, "O108–Ti90": 4.77}, "stiff_vibrations_per_cm": [1356, 1485, 2812, 2921], "bonded_neighbours_Å": {"Ti90": "N99 1.99, N77 2.05, N100 2.11, N98 2.13, N103 2.33, O116 2.31", "Si105": "O132 1.63, O116 1.65, O124 1.67, N103 1.69", "O108": "C107 1.39, Ti88 1.88"}, "bader_charges_e": {"Ti90": 1.85, "Si105": 3.27, "O108": -1.19, "sum over the atoms from the gas": 0.06}, "work_function_eV": 2.21, "dipole_e_Å": 0.21, "other_bonds_since_the_reactants": "Ti81–O124, Ti88–O108, Ti90–O116 and N103–Si105 formed"}]}, "structures": {"about": "Positions in Å of the reacting groups and the atoms that hold them, with the vacuum along +z. The slab is periodic in its plane, so two bonded atoms may be printed a cell apart. The minima and saddles are r²SCAN+rVV10's.", "the path's start": "N77 5.80 3.32 10.25; Ti81 8.31 1.54 12.30; Ti82 10.07 4.16 12.31; Ti88 4.95 7.46 12.23; Ti90 5.67 3.30 12.31; Ti91 7.44 5.92 12.31; N98 6.20 1.22 12.34; N99 3.71 2.89 12.41; N100 5.36 5.40 12.35; N103 7.87 3.72 12.45; Si105 7.87 3.71 14.17; C106 7.37 7.40 15.84; C107 8.26 6.24 15.42; O108 7.55 5.41 14.50; H109 7.90 8.04 16.54; H110 6.46 7.03 16.32; H111 7.08 7.99 14.96; H112 9.18 6.60 14.95; H113 8.55 5.65 16.29; C114 4.27 3.14 15.92; C115 5.34 4.08 15.42; O116 6.17 3.41 14.48; H117 3.64 2.80 15.09; H118 4.72 2.26 16.39; H119 3.65 3.64 16.65; H120 4.90 4.97 14.94; H121 5.95 4.44 16.25; C122 7.56 1.42 16.77; C123 7.44 1.10 15.29; O124 8.19 2.01 14.49; H125 7.21 2.43 16.98; H126 8.59 1.34 17.11; H127 6.95 0.73 17.35; H128 7.86 0.11 15.09; H129 6.40 1.11 14.97; C130 11.49 4.35 15.87; C131 10.41 3.39 15.42; O132 9.56 4.03 14.47; H133 11.05 5.25 16.30; H134 12.12 4.64 15.02; H135 12.12 3.88 16.62; H136 10.84 2.49 14.97; H137 9.81 3.07 16.27", "the saddle": "N77 5.80 3.32 10.24; Ti81 8.32 1.53 12.29; Ti82 10.04 4.18 12.24; Ti88 5.00 7.42 12.35; Ti90 5.65 3.29 12.28; Ti91 7.38 5.97 12.39; N98 6.20 1.24 12.35; N99 3.70 2.89 12.40; N100 5.33 5.33 12.25; N103 7.89 3.76 12.68; Si105 7.63 3.43 14.32; C106 5.64 8.22 15.82; C107 6.75 7.42 15.15; O108 6.24 6.58 14.16; H109 6.03 8.86 16.62; H110 4.89 7.55 16.24; H111 5.14 8.86 15.08; H112 7.50 8.13 14.73; H113 7.29 6.82 15.90; C114 4.12 3.06 16.01; C115 5.17 4.03 15.53; O116 6.00 3.37 14.55; H117 3.51 2.72 15.17; H118 4.57 2.20 16.50; H119 3.46 3.56 16.73; H120 4.75 4.91 15.04; H121 5.81 4.39 16.34; C122 7.79 1.27 16.84; C123 7.61 0.89 15.38; O124 8.19 1.87 14.50; H125 7.28 2.21 17.07; H126 8.84 1.38 17.08; H127 7.36 0.50 17.47; H128 8.11 -0.05 15.16; H129 6.55 0.78 15.13; C130 10.14 5.85 15.94; C131 9.71 4.44 15.64; O132 8.29 4.38 15.46; H133 9.68 6.20 16.87; H134 9.85 6.52 15.13; H135 11.23 5.89 16.06; H136 10.23 4.08 14.73; H137 9.99 3.75 16.44", "the path's end": "N77 5.80 3.32 10.25; Ti81 8.32 1.52 12.30; Ti82 10.05 4.16 12.23; Ti88 4.94 7.45 12.54; Ti90 5.65 3.29 12.29; Ti91 7.45 5.91 12.23; N98 6.20 1.23 12.37; N99 3.70 2.89 12.40; N100 5.38 5.39 12.35; N103 7.91 3.76 12.66; Si105 7.65 3.46 14.30; C106 4.47 9.35 15.88; C107 5.54 8.46 15.28; O108 5.00 7.51 14.42; H109 4.89 10.08 16.58; H110 3.73 8.74 16.41; H111 3.94 9.90 15.09; H112 6.28 9.10 14.74; H113 6.11 7.96 16.08; C114 4.03 3.51 15.91; C115 5.27 4.25 15.49; O116 6.02 3.42 14.57; H117 3.41 3.26 15.04; H118 4.28 2.58 16.42; H119 3.44 4.13 16.59; H120 5.04 5.19 14.98; H121 5.91 4.48 16.34; C122 7.77 1.41 16.87; C123 7.64 0.96 15.44; O124 8.22 1.92 14.53; H125 7.23 2.34 17.05; H126 8.82 1.56 17.14; H127 7.35 0.65 17.54; H128 8.17 0.03 15.26; H129 6.59 0.83 15.16; C130 9.98 6.10 15.93; C131 9.67 4.66 15.62; O132 8.27 4.50 15.39; H133 9.43 6.43 16.81; H134 9.70 6.73 15.08; H135 11.05 6.22 16.12; H136 10.25 4.33 14.74; H137 9.96 4.00 16.44"}, "notes_on_the_results": {"doubts": ["In the saddle the molecule comes within 2.7 Å of its periodic image, so the values are those of a crowded layer.", "At the saddle none of the step's own bonds is clearly forming or breaking: each is either well beyond a bond's length or little changed by the unstable mode, in which O108 moves most. So it's either a very loose saddle or that of another motion on the way, such as a group's turning. Values that rest on it are this path's, and a better path may lie lower."]}, "run_times": ["search for the step's paths with the learned potential PET-MAD and D3(BJ) (137 atoms): 5,983 s on 16 vCPUs (AMD EPYC).", "first guesses at the step's saddles with the learned potential PET-MAD and D3(BJ) (137 atoms): 844 s on 16 vCPUs (AMD EPYC).", "searches for saddles and their ends with a learned potential, and not DFT, 3 runs (137 atoms): 27 to 562 s each on one shared H100.", "turning groups about their bonds, with no energies: 4 s on 4 vCPUs (AMD EPYC).", "relaxations with a learned potential, and not DFT, 2 runs (137 atoms): 69 to 89 s each on one shared H100.", "checks of the proposed structures with the learned potential PET-MAD and D3(BJ), 2 runs (137 atoms): 21 to 248 s each on 8 vCPUs (AMD EPYC, Intel Xeon).", "r²SCAN+rVV10 relaxation in our DFT code, with the learned potential PET-MAD choosing the steps, 9 runs (104 to 137 atoms): 206 to 1,638 s each on 16 vCPUs (AMD EPYC, Intel Xeon).", "r²SCAN+rVV10 single point in our DFT code, with a search for lower electronic states, 16 runs (104 to 137 atoms): 987 to 2,085 s each on 16 vCPUs (AMD EPYC, AMD EPYC 9755, Intel Xeon, Intel Xeon 6975P-C).", "r²SCAN+rVV10 relaxation of a molecule in our DFT code, with the learned potential PET-MAD choosing the steps (33 atoms): 28 s on 16 vCPUs (AMD EPYC).", "r²SCAN+rVV10 single point of a molecule in our DFT code, with a search for lower electronic states (33 atoms): 28 s on 16 vCPUs (AMD EPYC).", "r²SCAN+rVV10 search for saddles and their ends in our DFT code, with the learned potential PET-MAD choosing the steps, 2 runs (137 atoms): 4,614 to 35,518 s each on 16 vCPUs (AMD EPYC, AMD EPYC 9755).", "search for the lowest product with the learned potential PET-MAD and D3(BJ) (137 atoms): 1,063 s on 16 vCPUs (AMD EPYC).", "rev-vdW-DF2 single point of a molecule in our DFT code, with a search for lower electronic states (33 atoms): 34 s on 16 vCPUs (AMD EPYC).", "RPBE single point of a molecule in our DFT code, with a search for lower electronic states (33 atoms): 18 s on 16 vCPUs (AMD EPYC).", "rev-vdW-DF2 single point in our DFT code, with a search for lower electronic states (104 atoms): 471 s on 16 vCPUs (AMD EPYC).", "RPBE single point in our DFT code, with a search for lower electronic states (104 atoms): 508 s on 16 vCPUs (AMD EPYC).", "rev-vdW-DF2 single points on 3 structures in our DFT code, with a search for lower electronic states, 2 runs (137 atoms): 2,122 to 4,115 s each on 16 vCPUs (AMD EPYC 9755, Intel Xeon 6975P-C).", "RPBE single points on 3 structures in our DFT code, with a search for lower electronic states, 2 runs (137 atoms): 1,822 to 2,925 s each on 16 vCPUs (AMD EPYC 9755, Intel Xeon).", "r²SCAN+rVV10 force constants by finite differences in our DFT code, 9 runs (33 to 137 atoms): 363 to 10,095 s each on 16 vCPUs (AMD EPYC, AMD EPYC 9755, Intel Xeon, Intel Xeon 6975P-C).", "search for paths from the adsorbed complex with the learned potential PET-MAD and D3(BJ) (137 atoms): 2,108 s on 8 vCPUs (AMD EPYC).", "r²SCAN+rVV10 search for a saddle in our DFT code, with the learned potential PET-MAD choosing the steps (137 atoms): 1,525 s on 16 vCPUs (AMD EPYC 9755)."]}